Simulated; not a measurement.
{"material": "Ta₂Si on 6H-SiC(0001)", "family": "contacts to silicon carbide", "design": {"semiconductor": "6H-SiC", "face": "(0001)", "contact": "Ta2Si"}, "name": "Ta₂Si on 6H-SiC(0001)", "semiconductor": "6H-SiC", "semiconductor_face": "(0001)", "contact": "Ta2Si", "contact_structure": "CuAl₂ type", "contact_space_group": "I4/mcm", "spin": "none, so any magnetic order is left out", "terminating_element": null, "segregated_element": null, "method": "Periodic cells of alternating semiconductor and contact, each with two interfaces and its own orientation of the contact, which takes the strain. The learned potential PET-MAD chose each cell's endings and arrangement. Our DFT code then relaxed all but the semiconductor's middle in r²SCAN (PAW, 480 eV). A barrier joins r²SCAN's Fermi level to the bulk's HSE06 band edges through the electrostatic potential in that middle, with spin–orbit coupling in the valence edge. It is the named face's, and the interface energy is the mean of that face's and the opposite one's. The interface energy is against the bulk semiconductor and the strained contact, whose strain energy is the learned potential's, at the chemical potentials given, which are in the middle of any range that is left free, and against the pure element for any added atoms. That with no reservoir has each cell at the potentials that favour it least, of those that the two crystals allow. A relaxation has settled once its forces are under 0.12 eV/Å and the next step promises under 0.03 eV, or once they are under 0.35 eV/Å and two steps have gained under 0.03 eV.", "check_against_measurements": {"summary": "This method failed its comparison with measurements on such contacts. Against 8 published barriers of cleanly laid or reacted contacts on bare 6H-SiC, it was 0.39 eV off (root mean square), and 0.18 eV too high on average. Seven more, on oxygen-covered 3C-SiC, were 0.71 eV too low. Over all 15, the difference between two contacts was 0.51 eV off, which is worse than the 0.41 eV of predicting none, and had the right sign in only 12 of 23 pairs that differ by 0.2 eV or more. Most compounds, and interface energies, are unchecked. The calculated gaps are 0.11 to 0.14 eV under the measured ones in Hara's thesis (Kyoto University). So these values are this method's, and aren't known to be a real contact's.", "properties": {}}, "notes": ["on this polar face the barrier is rough, as the potential's slope in the semiconductor's middle is followed in a straight line to the face", "every interface is clean and at 0 K; the search lets the outer 3 to 4 Å of each crystal mix, which for a reactive metal can take up most or all of the contact, as that may be only 11 Å thick", "the search is short and can miss the lowest arrangement, and the barriers have no image lowering or band bending", "the k-mesh is shifted to leave out the zone's centre, so states at a band's very edge aren't sampled; a negative barrier means that the Fermi level lies in the band, and its size is rough", "VASP supplied the band edges' small steps from the k-mesh to the true extrema, and the spin–orbit shift", "the search could add or remove outer atoms, so the element that meets the contact needn't be the one that usually ends this face"], "electron_barrier_eV": 0.68, "hole_barrier_eV": 2.23, "hse06_band_gap_eV": 2.91, "interface_energy_J_per_m2": 2.13, "interface_energy_with_no_reservoir_J_per_m2": 2.28, "values_are": "means over the cells", "cells_without_a_result": 0, "barrier_standard_error_eV": 0.16, "barrier_standard_error_is": "from the 0.27 eV by which such a contact's cells usually scatter", "chemical_potentials_against_the_elements_eV": {"Si": -0.36, "C": -0.36, "Ta": -0.74}, "cells": [{"contact_face": "(100)", "contact_strains_percent": [5.4, -0.2], "area_angstrom2": 32.8, "formula": "C33Si42Ta16", "electron_barrier_eV": 0.77, "hole_barrier_eV": 2.14, "interface_energy_J_per_m2": 2.24, "rough_electron_barrier_at_the_opposite_face_eV": 1.06, "k_mesh": [6, 4, 1], "largest_force_eV_per_angstrom": 0.074, "relaxation_settled": true, "thickest_mixed_layer_angstrom": 0.0, "contact_atoms": 23, "contact_atoms_over_3.6_angstrom_from_the_semiconductors": 14, "structure_from_the_learned_potential": {"lattice_angstrom": [[0.0, 5.329, 0.0], [-6.153, 0.0, 0.0], [-0.21, 2.608, 33.689]], "species": ["Si", "Si", "Ta", "Ta", "Ta", "Ta", "Si", "Si", "Si", "Si", "C", "C", "C", "C", "Si", "Si", "Si", "Si", "C", "C", "C", "C", "Si", "Si", "Si", "Si", "C", "C", "C", "C", "Si", "Si", "Si", "Si", "C", "C", "C", "C", "Si", "Si", "Si", "Si", "C", "C", "C", "C", "Si", "Si", "Si", "Si", "C", "C", "C", "C", "Si", "Si", "Si", "Si", "C", "C", "C", "C", "Si", "Si", "Si", "Si", "C", "C", "C", "C", "Si", "Si", "Si", "Si", "C", "Ta", "Ta", "Ta", "Ta", "Si", "Si", "Ta", "Ta", "Ta", "Ta", "Si", "Si", "Ta", "Ta", "Ta", "Ta"], "cartesian_positions_angstrom": [[-3.843, 1.478, -13.244], [-3.847, 4.138, -13.242], [-1.725, 2.839, -12.095], [-5.962, 0.176, -12.103], [-4.965, 2.823, -11.301], [-2.733, 0.16, -11.301], [-1.008, 4.209, -9.854], [-0.533, 1.536, -9.857], [-3.209, 1.946, -9.653], [-4.488, 4.611, -9.654], [-1.449, 4.393, -7.917], [-0.091, 1.729, -7.918], [-4.588, 4.48, -7.808], [-3.104, 1.815, -7.808], [-3.016, 0.0, -7.265], [-4.678, 2.664, -7.265], [-6.144, -0.0, -7.21], [-1.549, 2.664, -7.21], [-3.053, 5.324, -5.364], [-4.641, 2.66, -5.365], [0.002, 0.005, -5.332], [-1.543, 2.669, -5.332], [-4.607, 4.439, -4.726], [-0.007, 1.778, -4.707], [-1.532, 4.443, -4.707], [-3.086, 1.775, -4.726], [-4.615, 4.441, -2.831], [0.0, 1.776, -2.831], [-1.538, 4.441, -2.831], [-3.077, 1.776, -2.831], [0.0, 3.553, -2.204], [-1.538, 0.888, -2.204], [-3.077, 3.553, -2.204], [-4.615, 0.888, -2.204], [0.0, 3.553, -0.317], [-1.538, 0.888, -0.317], [-3.077, 3.553, -0.317], [-4.615, 0.888, -0.317], [-3.077, 5.329, 0.314], [-4.615, 2.664, 0.314], [0.0, 0.0, 0.314], [-1.538, 2.664, 0.314], [-3.077, 5.329, 2.206], [-4.615, 2.664, 2.206], [0.0, 0.0, 2.206], [-1.538, 2.664, 2.206], [0.0, 3.553, 2.831], [-1.538, 0.888, 2.831], [-3.077, 3.553, 2.831], [-4.615, 0.888, 2.831], [0.003, 3.56, 4.725], [-1.541, 0.892, 4.726], [-3.075, 3.548, 4.725], [-4.616, 0.884, 4.722], [-4.605, 4.436, 5.352], [0.004, 1.783, 5.335], [-1.542, 4.445, 5.344], [-3.087, 1.771, 5.351], [-6.149, 1.789, 7.218], [-1.541, 4.448, 7.238], [-3.1, 1.769, 7.256], [-4.594, 4.436, 7.26], [-6.139, 0.013, 7.817], [-1.549, 2.654, 7.826], [-4.631, 2.666, 7.907], [-3.064, 5.335, 7.908], [-6.116, 0.012, 9.672], [-1.553, 2.633, 9.683], [-4.633, 2.668, 9.842], [-3.013, 5.326, 9.859], [-1.403, 4.364, 10.312], [-4.621, 4.494, 10.396], [-0.077, 1.712, 10.407], [-3.044, 1.835, 10.482], [-1.064, 4.158, 12.108], [-5.123, 2.849, 12.393], [-2.957, 5.325, 12.394], [-0.029, 0.195, 13.368], [-1.936, 2.673, 13.375], [-4.054, 1.422, 14.383], [-4.056, 4.095, 14.394], [-6.138, 2.761, 15.384], [-1.968, 0.098, 15.395], [-5.056, 0.103, 16.459], [-3.058, 2.756, 16.462], [-0.979, 1.431, 17.447], [-0.978, 4.092, 17.446], [-3.05, 0.097, 18.397], [-5.062, 2.76, 18.402], [-1.951, 2.763, 19.517], [-6.163, 0.099, 19.521]]}, "structure_relaxed_in_r2scan": {"lattice_angstrom": [[0.0, 5.329, 0.0], [-6.153, 0.0, 0.0], [-0.246, 2.648, 33.651]], "species": ["Si", "Si", "Ta", "Ta", "Ta", "Ta", "Si", "Si", "Si", "Si", "C", "C", "C", "C", "Si", "Si", "Si", "Si", "C", "C", "C", "C", "Si", "Si", "Si", "Si", "C", "C", "C", "C", "Si", "Si", "Si", "Si", "C", "C", "C", "C", "Si", "Si", "Si", "Si", "C", "C", "C", "C", "Si", "Si", "Si", "Si", "C", "C", "C", "C", "Si", "Si", "Si", "Si", "C", "C", "C", "C", "Si", "Si", "Si", "Si", "C", "C", "C", "C", "Si", "Si", "Si", "Si", "C", "Ta", "Ta", "Ta", "Ta", "Si", "Si", "Ta", "Ta", "Ta", "Ta", "Si", "Si", "Ta", "Ta", "Ta", "Ta"], "cartesian_positions_angstrom": [[-3.841, 1.472, -13.228], [-3.852, 4.14, -13.232], [-1.727, 2.835, -12.056], [-5.966, 0.172, -12.06], [-4.951, 2.817, -11.309], [-2.74, 0.144, -11.309], [-0.997, 4.203, -9.854], [-0.539, 1.536, -9.854], [-3.178, 1.941, -9.664], [-4.522, 4.612, -9.662], [-1.454, 4.397, -7.922], [-0.085, 1.732, -7.921], [-4.595, 4.48, -7.812], [-3.099, 1.814, -7.813], [-3.021, 0.002, -7.276], [-4.672, 2.666, -7.276], [-6.148, 0.002, -7.213], [-1.546, 2.666, -7.214], [-3.052, 5.327, -5.364], [-4.64, 2.662, -5.364], [0.002, 0.008, -5.33], [-1.542, 2.673, -5.331], [-4.608, 4.44, -4.732], [-0.008, 1.78, -4.711], [-1.532, 4.444, -4.711], [-3.084, 1.776, -4.732], [-4.615, 4.441, -2.831], [0.0, 1.776, -2.831], [-1.538, 4.441, -2.831], [-3.077, 1.776, -2.831], [0.0, 3.553, -2.204], [-1.538, 0.888, -2.204], [-3.077, 3.553, -2.204], [-4.615, 0.888, -2.204], [0.0, 3.553, -0.317], [-1.538, 0.888, -0.317], [-3.077, 3.553, -0.317], [-4.615, 0.888, -0.317], [-3.077, 5.329, 0.314], [-4.615, 2.664, 0.314], [0.0, 0.0, 0.314], [-1.538, 2.664, 0.314], [-3.077, 5.329, 2.206], [-4.615, 2.664, 2.206], [0.0, 0.0, 2.206], [-1.538, 2.664, 2.206], [0.0, 3.553, 2.831], [-1.538, 0.888, 2.831], [-3.077, 3.553, 2.831], [-4.615, 0.888, 2.831], [0.006, 3.555, 4.722], [-1.538, 0.888, 4.723], [-3.072, 3.545, 4.721], [-4.612, 0.882, 4.719], [-4.601, 4.435, 5.35], [0.007, 1.779, 5.339], [-1.538, 4.44, 5.344], [-3.081, 1.769, 5.352], [-6.142, 1.777, 7.219], [-1.53, 4.435, 7.235], [-3.085, 1.763, 7.252], [-4.586, 4.432, 7.252], [-6.132, 0.002, 7.827], [-1.537, 2.646, 7.844], [-4.619, 2.66, 7.897], [-3.05, 5.327, 7.902], [-6.104, -0.004, 9.68], [-1.528, 2.628, 9.703], [-4.612, 2.661, 9.823], [-2.992, 5.323, 9.86], [-1.382, 4.354, 10.352], [-4.595, 4.484, 10.377], [-0.049, 1.7, 10.415], [-3.034, 1.832, 10.486], [-1.065, 4.153, 12.15], [-5.159, 2.874, 12.401], [-3.008, 5.343, 12.437], [-0.078, 0.216, 13.413], [-1.99, 2.716, 13.439], [-4.112, 1.47, 14.4], [-4.104, 4.122, 14.408], [-6.17, 2.818, 15.409], [-2.043, 0.128, 15.417], [-5.116, 0.145, 16.458], [-3.07, 2.799, 16.462], [-1.016, 1.466, 17.44], [-1.019, 4.133, 17.454], [-3.072, 0.135, 18.39], [-5.122, 2.8, 18.394], [-1.994, 2.791, 19.482], [-6.19, 0.136, 19.484]]}}, {"contact_face": "(110)", "contact_strains_percent": [5.9, 5.4], "area_angstrom2": 24.6, "formula": "C27Si33Ta12", "electron_barrier_eV": 0.4, "hole_barrier_eV": 2.51, "interface_energy_J_per_m2": 1.83, "rough_electron_barrier_at_the_opposite_face_eV": 1.08, "k_mesh": [6, 6, 1], "largest_force_eV_per_angstrom": 0.089, "relaxation_settled": true, "thickest_mixed_layer_angstrom": 0.0, "contact_atoms": 18, "contact_atoms_over_3.6_angstrom_from_the_semiconductors": 11, "structure_from_the_learned_potential": {"lattice_angstrom": [[0.0, 5.329, 0.0], [-4.615, -2.664, 0.0], [-1.542, -0.068, 35.261]], "species": ["Ta", "Si", "Si", "Ta", "Ta", "Ta", "C", "C", "C", "Si", "Si", "Si", "C", "C", "C", "Si", "Si", "Si", "C", "C", "C", "Si", "Si", "Si", "C", "C", "C", "Si", "Si", "Si", "C", "C", "C", "Si", "Si", "Si", "C", "C", "C", "Si", "Si", "Si", "C", "C", "C", "Si", "Si", "Si", "C", "C", "C", "Si", "Si", "Si", "C", "C", "C", "Si", "Si", "Si", "Ta", "Si", "Si", "Ta", "Ta", "Ta", "Ta", "Si", "Si", "Ta", "Ta", "Ta"], "cartesian_positions_angstrom": [[-4.608, -0.016, -14.737], [-2.304, 3.976, -14.064], [-2.304, 1.313, -14.064], [-4.612, 2.63, -13.319], [-1.496, 2.634, -11.991], [-3.113, -0.03, -11.991], [-3.027, 3.578, -10.389], [-1.59, 0.914, -10.388], [-4.616, 0.835, -10.387], [-1.493, 4.468, -9.753], [-3.124, 1.804, -9.754], [-4.616, -0.945, -9.749], [-3.09, 1.782, -7.869], [-1.527, -0.882, -7.868], [-4.616, -0.903, -7.867], [-3.077, -0.0, -7.242], [-1.54, 2.664, -7.242], [-4.616, -2.666, -7.214], [-3.078, -0.001, -5.352], [-0.001, -0.0, -5.336], [-1.54, 2.664, -5.352], [-0.001, 1.778, -4.716], [-1.541, 4.44, -4.716], [-3.076, 1.775, -4.716], [0.0, 1.776, -2.831], [-1.538, 4.441, -2.831], [-3.077, 1.776, -2.831], [-1.538, 0.888, -2.204], [-3.077, -1.776, -2.204], [0.0, 3.553, -2.204], [-1.538, 0.888, -0.317], [-3.077, -1.776, -0.317], [0.0, 3.553, -0.317], [-3.077, 0.0, 0.314], [0.0, 0.0, 0.314], [-1.538, 2.664, 0.314], [-3.077, 0.0, 2.206], [0.0, 0.0, 2.206], [-1.538, 2.664, 2.206], [-1.538, 0.888, 2.831], [-3.077, -1.776, 2.831], [0.0, 3.553, 2.831], [-1.538, 0.887, 4.726], [-3.079, -1.774, 4.726], [0.003, 3.555, 4.726], [-0.005, 1.78, 5.346], [-1.538, 4.435, 5.342], [-3.071, 1.78, 5.346], [-1.539, 4.432, 7.237], [-0.009, 1.784, 7.247], [-3.068, 1.784, 7.247], [-0.007, 5.328, 7.843], [-3.071, -0.0, 7.843], [-1.539, 2.674, 7.902], [-0.015, 5.324, 9.728], [-3.066, -0.003, 9.728], [-1.54, 2.678, 9.844], [-4.563, -0.917, 10.349], [-3.131, 1.75, 10.349], [-1.541, -0.808, 10.471], [-1.539, 2.625, 12.306], [-3.885, -1.386, 12.746], [-3.806, 1.28, 12.746], [-1.539, -0.117, 13.513], [-0.055, 2.584, 14.866], [-3.02, 2.585, 14.867], [-1.538, -0.088, 16.267], [-3.846, 1.248, 16.992], [-3.848, -1.416, 16.992], [-1.537, 2.582, 17.705], [-2.98, -0.086, 19.102], [-0.099, 5.242, 19.102]]}, "structure_relaxed_in_r2scan": {"lattice_angstrom": [[0.0, 5.329, 0.0], [-4.615, -2.664, 0.0], [-1.547, -0.081, 35.237]], "species": ["Ta", "Si", "Si", "Ta", "Ta", "Ta", "C", "C", "C", "Si", "Si", "Si", "C", "C", "C", "Si", "Si", "Si", "C", "C", "C", "Si", "Si", "Si", "C", "C", "C", "Si", "Si", "Si", "C", "C", "C", "Si", "Si", "Si", "C", "C", "C", "Si", "Si", "Si", "C", "C", "C", "Si", "Si", "Si", "C", "C", "C", "Si", "Si", "Si", "C", "C", "C", "Si", "Si", "Si", "Ta", "Si", "Si", "Ta", "Ta", "Ta", "Ta", "Si", "Si", "Ta", "Ta", "Ta"], "cartesian_positions_angstrom": [[-4.625, -0.034, -14.737], [-2.295, 3.989, -14.078], [-2.318, 1.311, -14.072], [-4.61, 2.661, -13.314], [-1.495, 2.656, -12.031], [-3.11, -0.016, -12.022], [-3.024, 3.58, -10.391], [-1.59, 0.916, -10.393], [-4.614, 0.828, -10.384], [-1.498, 4.463, -9.765], [-3.115, 1.8, -9.764], [-4.615, -0.941, -9.757], [-3.09, 1.782, -7.869], [-1.525, -0.882, -7.869], [-4.615, -0.907, -7.865], [-3.076, -0.002, -7.249], [-1.539, 2.663, -7.249], [-4.615, -2.667, -7.217], [-3.077, -0.001, -5.35], [0.0, -0.002, -5.331], [-1.538, 2.664, -5.35], [-0.0, 1.776, -4.72], [-1.54, 4.439, -4.72], [-3.075, 1.775, -4.72], [0.0, 1.776, -2.831], [-1.538, 4.441, -2.831], [-3.077, 1.776, -2.831], [-1.538, 0.888, -2.204], [-3.077, -1.776, -2.204], [0.0, 3.553, -2.204], [-1.538, 0.888, -0.317], [-3.077, -1.776, -0.317], [0.0, 3.553, -0.317], [-3.077, 0.0, 0.314], [0.0, 0.0, 0.314], [-1.538, 2.664, 0.314], [-3.077, 0.0, 2.206], [0.0, 0.0, 2.206], [-1.538, 2.664, 2.206], [-1.538, 0.888, 2.831], [-3.077, -1.776, 2.831], [0.0, 3.553, 2.831], [-1.539, 0.887, 4.724], [-3.079, -1.774, 4.723], [0.002, 3.555, 4.723], [-0.005, 1.781, 5.346], [-1.539, 4.436, 5.343], [-3.073, 1.781, 5.346], [-1.54, 4.436, 7.236], [-0.007, 1.784, 7.242], [-3.071, 1.785, 7.242], [-0.006, 5.331, 7.849], [-3.072, 0.003, 7.85], [-1.539, 2.672, 7.897], [-0.011, 5.339, 9.726], [-3.068, 0.01, 9.726], [-1.539, 2.68, 9.843], [-4.552, -0.91, 10.372], [-3.143, 1.756, 10.374], [-1.54, -0.788, 10.464], [-1.545, 2.651, 12.27], [-3.88, -1.375, 12.767], [-3.796, 1.25, 12.77], [-1.522, -0.146, 13.508], [-0.055, 2.566, 14.908], [-3.054, 2.575, 14.888], [-1.535, -0.107, 16.312], [-3.837, 1.24, 16.992], [-3.845, -1.432, 16.998], [-1.527, 2.56, 17.641], [-2.999, -0.092, 19.084], [-0.076, 5.227, 19.085]]}}, {"contact_face": "(112)", "contact_strains_percent": [5.9, 5.8], "area_angstrom2": 49.2, "formula": "C48Si66Ta23", "electron_barrier_eV": 0.86, "hole_barrier_eV": 2.05, "interface_energy_J_per_m2": 2.32, "rough_electron_barrier_at_the_opposite_face_eV": 1.35, "k_mesh": [6, 4, 1], "largest_force_eV_per_angstrom": 0.095, "relaxation_settled": true, "thickest_mixed_layer_angstrom": 0.0, "contact_atoms": 35, "contact_atoms_over_3.6_angstrom_from_the_semiconductors": 21, "structure_from_the_learned_potential": {"lattice_angstrom": [[0.0, 5.329, 0.0], [-9.23, 0.0, 0.0], [-2.744, 1.099, 34.402]], "species": ["Ta", "Ta", "Si", "Si", "Ta", "Ta", "Ta", "Ta", "Si", "Si", "Ta", "Si", "Si", "Si", "Si", "Si", "C", "C", "C", "C", "C", "C", "Si", "Si", "Si", "Si", "Si", "Si", "C", "C", "C", "C", "C", "C", "Si", "Si", "Si", "Si", "Si", "Si", "C", "C", "C", "C", "C", "C", "Si", "Si", "Si", "Si", "Si", "Si", "C", "C", "C", "C", "C", "C", "Si", "Si", "Si", "Si", "Si", "Si", "C", "C", "C", "C", "C", "C", "Si", "Si", "Si", "Si", "Si", "Si", "C", "C", "C", "C", "C", "C", "Si", "Si", "Si", "Si", "Si", "Si", "C", "C", "C", "C", "C", "C", "Si", "Si", "Si", "Si", "Si", "Si", "C", "C", "C", "C", "C", "C", "Si", "Si", "Si", "Si", "Si", "Si", "Ta", "Ta", "Si", "Si", "Si", "Ta", "Ta", "Si", "Si", "Ta", "Ta", "Ta", "Ta", "Ta", "Si", "Si", "Ta", "Ta", "Ta", "Ta", "Si", "Si", "Ta", "Ta", "Ta"], "cartesian_positions_angstrom": [[-1.969, 1.61, -13.466], [-4.887, 1.605, -13.442], [-5.69, 4.265, -13.482], [-1.157, 4.25, -13.476], [-8.032, 2.905, -12.836], [-3.417, 4.328, -12.008], [-0.3, 0.299, -11.484], [-6.555, 0.268, -11.42], [-5.683, 3.012, -11.326], [-1.109, 2.911, -11.326], [-3.375, 1.669, -10.464], [-7.97, 4.197, -9.755], [-8.628, 1.895, -9.736], [-1.799, 4.694, -9.734], [-4.627, 4.756, -9.724], [-5.836, 1.591, -9.474], [-3.078, 1.777, -8.012], [-9.157, 1.772, -7.886], [-1.59, 4.446, -7.89], [-4.645, 4.442, -7.862], [-7.718, 4.422, -7.853], [-6.131, 1.779, -7.698], [-1.551, 2.637, -7.353], [-0.017, 0.0, -7.263], [-3.105, 0.053, -7.263], [-4.545, 2.663, -7.238], [-6.184, 5.298, -7.19], [-7.687, 2.674, -7.16], [-6.163, 5.315, -5.318], [-7.692, 2.666, -5.302], [-3.086, 5.339, -5.363], [-4.593, 2.672, -5.341], [-0.012, -0.001, -5.362], [-1.535, 2.66, -5.403], [-7.706, 4.443, -4.702], [-0.012, 1.775, -4.724], [-4.609, 4.441, -4.712], [-6.14, 1.778, -4.712], [-1.547, 4.434, -4.741], [-3.064, 1.781, -4.726], [-7.692, 4.441, -2.831], [0.0, 1.776, -2.831], [-4.615, 4.441, -2.831], [-6.153, 1.776, -2.831], [-1.538, 4.441, -2.831], [-3.077, 1.776, -2.831], [0.0, 3.553, -2.204], [-1.538, 0.888, -2.204], [-6.153, 3.553, -2.204], [-7.692, 0.888, -2.204], [-3.077, 3.553, -2.204], [-4.615, 0.888, -2.204], [0.0, 3.553, -0.317], [-1.538, 0.888, -0.317], [-6.153, 3.553, -0.317], [-7.692, 0.888, -0.317], [-3.077, 3.553, -0.317], [-4.615, 0.888, -0.317], [-6.153, 5.329, 0.314], [-7.692, 2.664, 0.314], [-3.077, 5.329, 0.314], [-4.615, 2.664, 0.314], [0.0, 0.0, 0.314], [-1.538, 2.664, 0.314], [-6.153, 5.329, 2.206], [-7.692, 2.664, 2.206], [-3.077, 5.329, 2.206], [-4.615, 2.664, 2.206], [0.0, 0.0, 2.206], [-1.538, 2.664, 2.206], [0.0, 3.553, 2.831], [-1.538, 0.888, 2.831], [-6.153, 3.553, 2.831], [-7.692, 0.888, 2.831], [-3.077, 3.553, 2.831], [-4.615, 0.888, 2.831], [0.004, 3.556, 4.716], [-1.538, 0.897, 4.717], [-6.153, 3.548, 4.729], [-7.687, 0.885, 4.73], [-3.081, 3.555, 4.716], [-4.62, 0.886, 4.73], [-7.69, 4.435, 5.353], [0.006, 1.781, 5.34], [-4.617, 4.435, 5.353], [-6.154, 1.777, 5.363], [-1.539, 4.447, 5.323], [-3.083, 1.781, 5.341], [-1.538, 4.451, 7.192], [-9.222, 1.784, 7.231], [-3.084, 1.783, 7.232], [-7.691, 4.432, 7.258], [-4.618, 4.431, 7.258], [-6.153, 1.779, 7.282], [-1.537, 2.684, 7.823], [-3.062, 5.33, 7.839], [-0.016, 5.332, 7.841], [-6.154, 5.326, 7.879], [-7.7, 2.659, 7.902], [-4.607, 2.658, 7.904], [-1.536, 2.7, 9.678], [-3.048, 5.327, 9.711], [-0.035, 5.331, 9.714], [-6.157, 5.328, 9.792], [-7.704, 2.662, 9.85], [-4.603, 2.66, 9.858], [-4.588, 4.475, 10.352], [-7.725, 4.472, 10.351], [-2.998, 1.758, 10.374], [-0.074, 1.762, 10.388], [-1.542, 4.434, 10.467], [-6.156, 1.751, 10.474], [-7.749, 2.567, 12.485], [-4.576, 2.571, 12.489], [-1.614, 1.605, 12.49], [-8.346, 5.259, 12.57], [-4.005, 5.257, 12.575], [-1.556, 4.206, 13.184], [-6.178, 5.319, 14.083], [-8.496, 3.934, 14.628], [-3.855, 3.941, 14.634], [-0.046, 1.277, 14.656], [-3.085, 1.28, 14.671], [-6.173, 2.598, 15.279], [-1.56, 4.019, 16.094], [-7.65, -0.015, 16.726], [-3.896, 2.668, 16.751], [-8.458, 2.664, 16.746], [-4.704, -0.012, 16.73], [-1.556, 1.296, 17.383], [-6.176, 2.699, 18.197], [-3.024, 4.006, 18.86], [-8.498, 1.347, 18.844], [-3.85, 1.341, 18.84], [-0.082, 4.007, 18.866], [-6.172, -0.008, 19.487], [-1.565, 1.396, 20.261]]}, "structure_relaxed_in_r2scan": {"lattice_angstrom": [[0.0, 5.329, 0.0], [-9.23, 0.0, 0.0], [-2.738, 1.105, 34.407]], "species": ["Ta", "Ta", "Si", "Si", "Ta", "Ta", "Ta", "Ta", "Si", "Si", "Ta", "Si", "Si", "Si", "Si", "Si", "C", "C", "C", "C", "C", "C", "Si", "Si", "Si", "Si", "Si", "Si", "C", "C", "C", "C", "C", "C", "Si", "Si", "Si", "Si", "Si", "Si", "C", "C", "C", "C", "C", "C", "Si", "Si", "Si", "Si", "Si", "Si", "C", "C", "C", "C", "C", "C", "Si", "Si", "Si", "Si", "Si", "Si", "C", "C", "C", "C", "C", "C", "Si", "Si", "Si", "Si", "Si", "Si", "C", "C", "C", "C", "C", "C", "Si", "Si", "Si", "Si", "Si", "Si", "C", "C", "C", "C", "C", "C", "Si", "Si", "Si", "Si", "Si", "Si", "C", "C", "C", "C", "C", "C", "Si", "Si", "Si", "Si", "Si", "Si", "Ta", "Ta", "Si", "Si", "Si", "Ta", "Ta", "Si", "Si", "Ta", "Ta", "Ta", "Ta", "Ta", "Si", "Si", "Ta", "Ta", "Ta", "Ta", "Si", "Si", "Ta", "Ta", "Ta"], "cartesian_positions_angstrom": [[-1.98, 1.636, -13.491], [-4.939, 1.596, -13.42], [-5.663, 4.256, -13.471], [-1.195, 4.268, -13.471], [-8.04, 2.988, -12.816], [-3.413, 4.307, -11.977], [-0.348, 0.286, -11.472], [-6.545, 0.217, -11.413], [-5.666, 3.016, -11.295], [-1.097, 2.892, -11.343], [-3.362, 1.713, -10.433], [-7.98, 4.172, -9.773], [-8.592, 1.86, -9.732], [-1.783, 4.587, -9.725], [-4.624, 4.828, -9.721], [-5.84, 1.617, -9.475], [-3.077, 1.782, -8.001], [-9.158, 1.762, -7.891], [-1.592, 4.442, -7.878], [-4.651, 4.452, -7.868], [-7.725, 4.421, -7.867], [-6.132, 1.78, -7.697], [-1.546, 2.635, -7.346], [-0.019, -0.004, -7.261], [-3.111, 0.049, -7.259], [-4.552, 2.671, -7.242], [-6.188, 5.303, -7.196], [-7.69, 2.672, -7.17], [-6.164, 5.315, -5.318], [-7.691, 2.667, -5.304], [-3.085, 5.339, -5.355], [-4.592, 2.675, -5.339], [-0.01, -0.002, -5.357], [-1.53, 2.658, -5.396], [-7.705, 4.442, -4.705], [-0.01, 1.775, -4.725], [-4.61, 4.441, -4.714], [-6.14, 1.779, -4.717], [-1.546, 4.433, -4.74], [-3.063, 1.781, -4.726], [-7.692, 4.441, -2.831], [0.0, 1.776, -2.831], [-4.615, 4.441, -2.831], [-6.153, 1.776, -2.831], [-1.538, 4.441, -2.831], [-3.077, 1.776, -2.831], [0.0, 3.553, -2.204], [-1.538, 0.888, -2.204], [-6.153, 3.553, -2.204], [-7.692, 0.888, -2.204], [-3.077, 3.553, -2.204], [-4.615, 0.888, -2.204], [0.0, 3.553, -0.317], [-1.538, 0.888, -0.317], [-6.153, 3.553, -0.317], [-7.692, 0.888, -0.317], [-3.077, 3.553, -0.317], [-4.615, 0.888, -0.317], [-6.153, 5.329, 0.314], [-7.692, 2.664, 0.314], [-3.077, 5.329, 0.314], [-4.615, 2.664, 0.314], [0.0, 0.0, 0.314], [-1.538, 2.664, 0.314], [-6.153, 5.329, 2.206], [-7.692, 2.664, 2.206], [-3.077, 5.329, 2.206], [-4.615, 2.664, 2.206], [0.0, 0.0, 2.206], [-1.538, 2.664, 2.206], [0.0, 3.553, 2.831], [-1.538, 0.888, 2.831], [-6.153, 3.553, 2.831], [-7.692, 0.888, 2.831], [-3.077, 3.553, 2.831], [-4.615, 0.888, 2.831], [0.004, 3.552, 4.715], [-1.538, 0.893, 4.715], [-6.154, 3.546, 4.727], [-7.686, 0.882, 4.729], [-3.081, 3.551, 4.716], [-4.62, 0.882, 4.729], [-7.689, 4.432, 5.354], [0.006, 1.776, 5.341], [-4.618, 4.431, 5.354], [-6.153, 1.775, 5.363], [-1.538, 4.442, 5.324], [-3.083, 1.776, 5.341], [-1.538, 4.44, 7.188], [-9.222, 1.773, 7.227], [-3.084, 1.773, 7.228], [-7.69, 4.428, 7.257], [-4.618, 4.427, 7.257], [-6.153, 1.775, 7.28], [-1.537, 2.673, 7.826], [-3.06, 5.319, 7.845], [-0.018, 5.321, 7.847], [-6.154, 5.324, 7.888], [-7.702, 2.652, 7.9], [-4.604, 2.652, 7.9], [-1.536, 2.678, 9.669], [-3.05, 5.305, 9.713], [-0.03, 5.309, 9.717], [-6.154, 5.33, 9.794], [-7.711, 2.656, 9.851], [-4.592, 2.654, 9.858], [-4.593, 4.474, 10.359], [-7.716, 4.473, 10.36], [-2.983, 1.728, 10.376], [-0.088, 1.732, 10.391], [-1.539, 4.399, 10.478], [-6.155, 1.748, 10.509], [-7.79, 2.631, 12.445], [-4.538, 2.632, 12.449], [-1.612, 1.576, 12.478], [-8.332, 5.336, 12.566], [-4.015, 5.331, 12.572], [-1.559, 4.226, 13.217], [-6.176, 5.315, 14.165], [-8.512, 3.973, 14.594], [-3.839, 3.971, 14.603], [-0.048, 1.318, 14.672], [-3.083, 1.308, 14.686], [-6.176, 2.662, 15.224], [-1.558, 4.056, 16.08], [-7.682, 0.006, 16.718], [-3.908, 2.697, 16.752], [-8.443, 2.695, 16.749], [-4.68, 0.005, 16.724], [-1.557, 1.377, 17.411], [-6.181, 2.648, 18.207], [-3.055, 4.023, 18.878], [-8.512, 1.359, 18.849], [-3.836, 1.353, 18.842], [-0.06, 4.022, 18.878], [-6.167, 0.024, 19.462], [-1.564, 1.363, 20.286]]}}], "notes_on_the_results": {"notes": ["the search could add or remove atoms at the chemical potentials given, as if from a reservoir, and the interface energy includes what that gained; had the two crystals been their only source, with pure elements left over, the same cells would give 2.28 J/m², or less if those elements reacted in turn"]}, "run_times": ["structure search with the learned potential PET-MAD, 3 runs (72 to 137 atoms): 450 to 535 s each on 16 vCPUs (AMD EPYC).", "r²SCAN relaxation in our DFT code, 3 runs (72 to 137 atoms): 60 to 225 s each on 16 vCPUs (Intel Xeon).", "r²SCAN single point in our DFT code (91 atoms): 242 s on 16 vCPUs (Intel Xeon).", "r²SCAN single point in our DFT code, 2 runs (72 to 137 atoms): 98 to 157 s each on 16 vCPUs (Intel Xeon)."]}